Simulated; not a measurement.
{"formula": "ZrVIr", "space_group": "Amm2", "property": "Bader charges", "method": {"name": "r²SCAN, with Bader's analysis of the density", "program": "our DFT code", "known_error": "In our tests on over 100 crystals, our DFT code's and VASP's mean charges of an element differed by 0.01 e in the median, and by about 0.3 e at most, in perchlorates, where our DFT code's match a calculation with all the electrons."}, "notes": ["Sites are numbered by element in the order of the structure's list, and are given only where an element's atoms differ by 0.05 e or more.", "A Bader charge is not an oxidation state: in a salt it's usually smaller, and in an alloy it also counts how the atoms share the space.", "Our own script averages the atoms' charges, and gives any maximum of the density on a bond between two like atoms of a non-metal or metalloid to those atoms.", "Electrons between the atoms, as in an electride, count as an atom's unless the density has a maximum there.", "The values leave out spin–orbit coupling."], "structure": {"cell": {"a": 8.153, "b": 5.295, "c": 9.201}, "sites": [["Zr", "4c", 0.1939, 0, 0], ["Zr", "4c", 0.3166, 0, 0.3305], ["V", "4c", 0.2517, 0, 0.6656], ["V", "4d", 0, 0.2459, 0.2543], ["Ir", "2a", 0, 0, 0.499], ["Ir", "2b", 0.5, 0, 0.8362], ["Ir", "4e", 0.5, 0.2482, 0.0824]], "relaxed_in": "r²SCAN", "starting_structure": "a calculated one, made by putting other elements into a structure from the Materials Project or the Crystallography Open Database and relaxing it with the learned potential PET-OMat"}, "values": {"mean_charges_e": {"Zr": 1.46, "V": 0.27, "Ir": -1.74}, "charges_of_unlike_sites_e": {"V1": 0.52, "V2": 0.02, "Ir1": -2.76, "Ir2": -1.39, "Ir3": -1.4}, "mean_basin_volumes_Å3": {"Zr": 14.3, "V": 13.6, "Ir": 21.8}}, "ground_state": {"method": "r²SCAN", "program": "our DFT code", "energy_above_hull_meV_per_atom": 77, "magnetic_order": "none"}, "notes_on_the_results": {"notes": ["The remaining notes are on the crystal's structure and ground state.", "The crystal lies 77 meV per atom above another structure of this formula, one from Alexandria in space group Imma."]}, "run_times": {"this_property": ["Our DFT code, r²SCAN single point with Bader charges (12 atoms, 480 k-points): 45 s on 16 vCPUs (Intel Xeon)."]}}